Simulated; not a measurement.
{"formula": "Y2MnZnC", "space_group": "P4/mmm", "property": "electric field gradients and quadrupole couplings", "method": {"name": "r²SCAN", "program": "dft", "known_error": "In our tests on 74 crystals, none a known magnet or with a U, 83 quadrupole couplings lay typically 10% from the measured ones, but small ones can be far off, and in four salts with nearly degenerate d orbitals Fe's Mössbauer splittings were mostly 1.6 to 3 times too large."}, "notes": ["The gradients are for atoms at rest. Vzz is the tensor's principal value of largest size. A coupling is the size of eQVzz/h, for the isotope's tabulated quadrupole moment Q (Stone, IAEA, INDC(NDS)-0833, 2021).", "The gradients are those of the magnetic state, whose order, uneven filling of the orbitals or slight distortion can give a site a gradient or an asymmetry that the structure's symmetry forbids. Where it makes a site's atoms differ, the largest is given. An NQR line leaves out the hyperfine field of that order, which would split it.", "The remaining notes are on the crystal's structure and ground state.", "r²SCAN can give a metal moments that are too large, or that the real one lacks, and can choose the wrong order."], "caution": "Some of these results are doubtful; see the notes after them.", "structure": {"cell": {"a": 4.943, "c": 3.912}, "sites": [["Y", "2e", 0, 0.5, 0.5], ["Mn", "1a", 0, 0, 0], ["Zn", "1c", 0.5, 0.5, 0], ["C", "1b", 0, 0, 0.5]], "relaxed_in": "r²SCAN", "starting_structure": "a calculated one from the Alexandria database"}, "values": {"sites": {"Y": {"Vzz_1e21_V_per_m2": -17.4, "asymmetry": 0.24}, "Mn": {"Vzz_1e21_V_per_m2": -17.8, "asymmetry": 0.0, "Vzz_axis": "along c (towards a neighbouring C)", "isotope": "55Mn", "quadrupole_coupling_size_MHz": 142, "highest_NQR_line_MHz": 42.6}, "Zn": {"Vzz_1e21_V_per_m2": -0.39, "asymmetry": 0.0, "isotope": "67Zn", "quadrupole_coupling_size_MHz": 1.16, "highest_NQR_line_MHz": 0.347}, "C": {"Vzz_1e21_V_per_m2": -1.08, "asymmetry": 0.0}}}, "ground_state": {"method": "r²SCAN", "program": "dft", "energy_above_hull_meV_per_atom": 0, "magnetic_order": "antiferromagnetic"}, "notes_on_the_results": {"notes": ["By Löwdin's projections, Mn's d orbitals hold 5.53 electrons, and dxy + dx²−y² − (dxz + dyz)/2 − dz² is −0.12, with z along the axis of Vzz. These counts move charge from anions to cations, so they compare only between sites with like neighbours, and to about 0.03 electron. A positive imbalance makes Vzz more positive, but uneven p orbitals, which aren't counted, often outweigh it.", "At Y, Zn and C, a coarser mesh of k-points may change the gradient by up to a quarter, or by 0.04 × 10²¹ V/m² where it is small."]}, "run_times": {"this_property": ["r²SCAN single point with electric field gradients, 2 runs (10 atoms, spin-polarised): 17 s (968 k-points) and 26 s (2,016 k-points) on 16 vCPUs (AMD EPYC).", "r²SCAN single point (10 atoms, 490 k-points, spin-polarised): 14 s on 16 vCPUs (AMD EPYC).", "Together these used 15 vCPU-minutes."]}}